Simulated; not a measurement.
{"material": "Pm-3m MgAg(100) on Pm-3n W(100)", "family": "joints between two conductors", "design": {"substrate": "W Pm-3n", "film": "MgAg", "fit": 1}, "method": "One abrupt interface between two stoichiometric slabs in vacuum, at 0 K, with the film strained to the substrate. Indices are on the axes of each space group's standard setting. Each crystal was relaxed beforehand in r²SCAN+rVV10 in VASP. The learned potential PET-MAD ranked its faces and endings, and with D3 chose the arrangement, and but for magnetic metals and some other magnets set the film's thinning and inner displacements and each slab's far face, which DFT holds as they are. r²SCAN+rVV10 in our DFT code (PAW, 480 eV, dipole correction) relaxed up to 6 Å on each side of the interface, and the same atoms of each slab alone, for up to three pairs of endings. The values are those of the pair with the highest work of separation less the cost of its two cuts, which is the potential's less what the bare slabs gain in DFT.", "check_against_measurements": {"summary": "The works were compared with published values for 30 pairs. The 6 pairs of solid elements, whose values rest on estimated surface energies, were 0.27 J/m² off (root mean square), but the 24 of a metal on a carbide, nitride or boride, mostly measured as liquid drops and then raised by 28% (the median by which the solid metals' calculated surface energies exceed their liquids' measured surface tensions), were 1.3 J/m² too high on average, and their differences hardly beat predicting none (1.15 against 1.26 J/m²). The work functions of 41 faces, nearly all of elements, were 0.31 eV off, and 0.11 eV too low on average. Works between other compounds, and the distance, are unchecked. About a fifth of the library was added after this comparison: most of its magnets, ordered alloys and semimetals, every crystal of over 24 atoms, and those with Pr, Nd or a noble gas.", "properties": {"work of separation": {"bar": "missed, with an error in a change of 1.18 J/m², against a bar of 0.45 and 1.44 for predicting no change", "least_change_taken_as_resolved": "1.45 J/m²"}, "contact potential": {"bar": "missed, with an error in a change of 0.41 eV, against a bar of 0.30 and 0.82 for predicting no change", "least_change_taken_as_resolved": "0.45 eV"}}}, "warnings": ["Nothing tests how far the two crystals would react in time, or whether this interface could be grown. Other faces, endings or oxygen contents can give very different values."], "substrate": {"formula": "W", "space_group": "Pm-3n", "lattice_lengths_A": [5.037, 5.037, 5.037], "face": "(100)", "cells_in_the_ending": 1, "outer_planes_before_relaxing": "W₃, W at 1.3 Å, W₃ at 2.5 Å", "bare_work_function_eV": 5.13}, "film": {"formula": "MgAg", "space_group": "Pm-3m", "lattice_lengths_A": [3.286, 3.286, 3.286], "face": "(100)", "cells_in_the_ending": 1, "outer_planes_before_relaxing": "Ag, Mg at 1.6 Å", "on_the_relaxed_bare_face": "each element's outermost atom lies at a depth of 0.0 Å for Ag and 1.7 Å for Mg", "note": "The lattice lengths are the unstrained crystal's, and the bare levels the strained film's.", "bare_work_function_eV": 4.16}, "fit": "5 cells of MgAg(100) on 2 of W(100), with [02-1] along [011], in 50.7 Å² and 80 atoms; the film is strained by −3.0% and −3.0% in the plane and +5.0% along its normal", "values": {"work_of_separation_J_per_m2": 3.2, "shortest_distance_across_A": 2.74, "contact_potential_eV": -0.97}, "standard_errors": {"work_of_separation_J_per_m2": 0.13, "contact_potential_eV": 0.37, "shortest_distance_across_A": 0.01}, "definitions": {"work_of_separation_J_per_m2": "The energy to part the interface into two relaxed slabs, with the film still strained.", "shortest_distance_across_A": "The shortest distance between an atom of the substrate and one of the film.", "contact_potential_eV": "The film's work function less the substrate's, on the bare faces that join.", "standard_errors": "Rough allowances for tied endings, a field in a slab, charge in r²SCAN's bands or a semimetal's gap on the k-mesh. They aren't statistical, and leave out the method's own error."}, "search": ["the learned potential PET-MAD, with D3's dispersion, relaxed 32 placings of 4 pairs of endings, and has a work of separation of 3.24 J/m² for this one", "W ends, before relaxing and in one cell of its face, in W₃, W at 1.3 Å, W₃ at 2.5 Å", "MgAg ends, before relaxing and in one cell of its face, in Ag, Mg at 1.6 Å"], "other_endings": ["in the same DFT with MgAg ending in Mg, Ag at 1.6 Å, which ranks 0.23 J/m² behind: contact potential −1.70 eV and work of separation 2.95 J/m², with a bare work function of 3.42 eV for MgAg and Mg–W nearest across (its joined cell's furthest atom, of Ag, moved 1.64 Å; less sure, for a rearranged joined cell)", "in the same DFT with W ending in W, W₃ at 1.3 Å, W at 2.5 Å, which ranks 0.24 J/m² behind: contact potential −0.22 eV and work of separation 2.94 J/m², with a bare work function of 4.38 eV for W and Ag–W nearest across (its joined cell's furthest atom, of Ag, moved 1.23 Å; less sure, for a rearranged joined cell)", "another pair of endings ties with the first, in this ranking or in the potential's alone, so its values could have come first"], "bonding": "shortest distance across 2.74 Å (Ag–W, the film's atom first); contacts within 1.17 times their covalent radii and 0.7 Å of both atoms' shortest: Ag–W 37.4 per nm² at 2.74–3.31 Å, Mg–W 3.9 per nm² at 3.20–3.40 Å", "structure": {"cell_A": [[5.037, 5.037, 0.0], [-5.037, 5.037, 0.0], [0.0, 0.0, 38.4]], "symbols": "W W W W W W W W W W W W W W W W W W W W W W W W W W W W W W W W W W W W W W W W Mg Ag Mg Ag Mg Ag Mg Ag Mg Ag Mg Ag Mg Ag Mg Ag Mg Ag Mg Ag Mg Ag Mg Ag Mg Ag Mg Ag Mg Ag Mg Ag Mg Ag Mg Ag Mg Ag Mg Ag", "substrate_atoms": 40, "positions_from_the_learned_potential_A": [[-0.01, 2.52, 6.68], [-5.04, 5.04, 7.64], [-2.52, 6.29, 7.88], [2.52, 3.79, 7.88], [-0.0, 2.52, 9.06], [2.52, 2.52, 10.33], [-3.78, 5.04, 10.31], [-1.25, 5.04, 10.31], [0.0, 2.52, 11.59], [0.0, 0.0, 12.83], [-2.52, 6.3, 12.83], [2.52, 3.78, 12.83], [-0.0, 2.52, 14.13], [2.51, 2.51, 15.33], [-3.79, 5.04, 15.33], [-1.26, 5.04, 15.33], [-0.02, 2.53, 16.7], [5.0, 5.06, 17.88], [-2.54, 6.29, 17.77], [2.54, 3.76, 17.72], [-0.01, 7.55, 6.68], [0.0, 5.04, 7.64], [2.52, 6.29, 7.88], [-2.52, 3.79, 7.88], [-0.0, 7.55, 9.06], [-2.52, 2.52, 10.33], [1.25, 5.04, 10.31], [3.79, 5.04, 10.31], [0.0, 7.55, 11.59], [0.0, 5.04, 12.83], [2.52, 6.3, 12.83], [-2.52, 3.78, 12.83], [0.0, 7.55, 14.12], [2.51, 7.56, 15.32], [1.26, 5.03, 15.32], [3.79, 5.03, 15.33], [-0.0, 7.54, 16.68], [-0.0, 5.03, 17.78], [2.53, 6.29, 17.73], [-2.58, 3.8, 17.75], [-0.38, 3.54, 31.72], [0.63, 1.53, 30.09], [-0.38, 3.54, 28.35], [0.63, 1.53, 26.66], [-0.38, 3.54, 24.93], [0.68, 1.43, 23.21], [-0.29, 3.49, 21.83], [0.32, 2.35, 19.48], [-2.4, 7.57, 31.72], [-1.39, 5.56, 30.09], [-2.4, 7.57, 28.35], [-1.39, 5.56, 26.66], [-2.4, 7.57, 24.93], [-1.66, 5.54, 23.06], [-2.38, 7.62, 21.17], [-1.3, 5.26, 20.17], [3.65, 5.56, 31.72], [-0.38, 8.58, 30.09], [3.65, 5.56, 28.35], [-0.38, 8.58, 26.66], [3.65, 5.56, 24.93], [-0.37, 8.69, 23.23], [3.7, 5.56, 21.48], [-0.17, 7.72, 19.44], [-3.4, 4.55, 31.72], [-2.4, 2.54, 30.09], [-3.4, 4.55, 28.35], [-2.4, 2.54, 26.66], [-3.4, 4.55, 24.93], [-2.44, 2.58, 23.24], [-3.81, 4.82, 20.74], [-2.43, 2.58, 20.27], [0.63, 6.57, 31.72], [1.63, 4.55, 30.09], [0.63, 6.57, 28.35], [1.63, 4.55, 26.66], [0.63, 6.57, 24.93], [1.78, 4.51, 23.19], [0.52, 6.61, 21.83], [1.53, 4.87, 20.12]], "relaxed_positions_A": [[-0.01, 2.52, 6.68], [-5.04, 5.04, 7.64], [-2.52, 6.29, 7.88], [2.52, 3.79, 7.88], [-0.0, 2.52, 9.06], [2.52, 2.52, 10.33], [-3.78, 5.04, 10.31], [-1.25, 5.04, 10.31], [0.0, 2.52, 11.59], [0.0, 0.0, 12.83], [-2.52, 6.3, 12.83], [2.52, 3.78, 12.83], [0.0, 2.52, 14.14], [2.51, 2.51, 15.33], [-3.79, 5.04, 15.34], [-1.26, 5.04, 15.32], [-0.03, 2.55, 16.72], [5.01, 5.05, 17.84], [-2.51, 6.29, 17.77], [2.52, 3.77, 17.73], [-0.01, 7.55, 6.68], [0.0, 5.04, 7.64], [2.52, 6.29, 7.88], [-2.52, 3.79, 7.88], [-0.0, 7.55, 9.06], [-2.52, 2.52, 10.33], [1.25, 5.04, 10.31], [3.79, 5.04, 10.31], [0.0, 7.55, 11.59], [0.0, 5.04, 12.83], [2.52, 6.3, 12.83], [-2.52, 3.78, 12.83], [-0.0, 7.55, 14.13], [2.52, 7.56, 15.32], [1.26, 5.04, 15.31], [3.79, 5.04, 15.33], [0.01, 7.53, 16.69], [0.01, 5.04, 17.78], [2.55, 6.28, 17.74], [-2.58, 3.81, 17.75], [-0.38, 3.55, 31.74], [0.63, 1.53, 30.1], [-0.38, 3.54, 28.37], [0.63, 1.53, 26.67], [-0.38, 3.55, 24.95], [0.71, 1.4, 23.19], [-0.29, 3.47, 21.84], [0.33, 2.33, 19.46], [-2.39, 7.58, 31.74], [-1.38, 5.56, 30.1], [-2.39, 7.57, 28.37], [-1.38, 5.56, 26.67], [-2.39, 7.58, 24.95], [-1.63, 5.55, 23.08], [-2.38, 7.61, 21.17], [-1.3, 5.24, 20.17], [3.65, 5.56, 31.74], [-0.38, 8.58, 30.1], [3.65, 5.56, 28.37], [-0.38, 8.58, 26.67], [3.65, 5.56, 24.95], [-0.38, 8.7, 23.21], [3.7, 5.56, 21.48], [-0.17, 7.72, 19.41], [-3.4, 4.55, 31.74], [-2.39, 2.54, 30.1], [-3.4, 4.55, 28.37], [-2.39, 2.54, 26.67], [-3.4, 4.55, 24.95], [-2.43, 2.6, 23.24], [-3.8, 4.81, 20.77], [-2.42, 2.56, 20.25], [0.63, 6.57, 31.74], [1.64, 4.55, 30.1], [0.63, 6.57, 28.37], [1.64, 4.55, 26.67], [0.63, 6.57, 24.95], [1.78, 4.49, 23.19], [0.54, 6.62, 21.84], [1.51, 4.86, 20.13]], "largest_force_eV_per_A": 0.07}, "run_times": ["structure search with the learned potential PET-MAD and D3 (80 atoms): 112 s on 16 vCPUs (Intel Xeon).", "r²SCAN+rVV10 relaxation of a slab in our DFT code, 7 runs (40 to 80 atoms): 41 to 141 s each on 16 vCPUs (AMD EPYC).", "r²SCAN+rVV10 single point of a slab in our DFT code, 7 runs (40 to 80 atoms): 44 to 304 s each on 16 vCPUs (AMD EPYC, Intel Xeon)."]}